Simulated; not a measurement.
{"formula": "V2Mn4Ga3C3", "space_group": "C2/c", "property": "magnetic ground state among collinear orders", "method": {"name": "r²SCAN", "program": "dft", "known_error": "On metals of V to Ni other than oxides and halides in our tests, it told rightly whether a magnet has a net moment or is an antiferromagnet in 82 of 96, made strong magnets' net moments 14% too large on average, and gave moments to 13 of 22 that have no magnetic order. Its competing phases and elements may have used any of our builds. Put on one zero, their energies agreed within 0.13 meV per atom in nine of ten, but about one magnetic run in fifty ended in another state."}, "notes": ["The moments are spins alone, and a site's is that within a sphere whose radius is about 0.4 of its atom's shortest bond.", "A label such as Mn1 counts that element's sites, in the structure's order.", "Plain r²SCAN's moments in the antiferromagnetic metals that we tested were about right where the measured ones are large, but 1 to 2 μB too high where those are about 2 μB or less. Plain r²SCAN also gives moments, small or large, to many metals that have no magnetic order."], "caution": "Some of these results are doubtful; see the notes after them.", "values": {"magnetic_order": "antiferromagnetic", "kind_of_order_is_decided_in_this_method": true, "net_moment_μB_per_formula_unit": 0.0, "site_moments_μB": {"Mn1": [2.59, -2.59], "Mn2": [2.58, -2.58]}, "list_of_orders": [{"order": "the ground state's order (spins opposed in none of the Mn2–Mn2 pairs at 2.78 Å, all of the Mn1–Mn2 pairs at 2.79 Å, none of the Mn2–Mn2 pairs at 4.97 Å, half at 5.01 Å and 1/4 at 5.05 Å)", "energy_meV_per_magnetic_atom": -3.3}, {"order": "parallel spins", "energy_meV_per_magnetic_atom": 0}, {"order": "spins opposed in all of the Mn2–Mn2 pairs at 2.78 Å, none of the Mn1–Mn2 pairs at 2.79 Å, all of the Mn2–Mn2 pairs at 4.97 Å, all at 5.01 Å and 1/4 at 5.05 Å", "energy_meV_per_magnetic_atom": 1.5}]}, "structure": {"cell": {"a": 8.731, "b": 5.055, "c": 12.998, "beta": 103.06}, "sites": [["V", "8f", 0.0576, 0.0853, 0.9169], ["Mn", "8f", 0.113, 0.4193, 0.0896], ["Mn", "8f", 0.2189, 0.4147, 0.4104], ["Ga", "4e", 0, 0.5853, 0.25], ["Ga", "8f", 0.1648, 0.0819, 0.2501], ["C", "4c", 0.25, 0.25, 0], ["C", "8f", 0.0827, 0.2478, 0.5001]], "relaxed_in": "r²SCAN", "starting_structure": "a calculated one from the Open Quantum Materials Database"}, "ground_state": {"method": "r²SCAN", "program": "dft", "energy_above_hull_meV_per_atom": 53}, "notes_on_the_results": {"notes": ["By their coarse meshes of k-points, the list's energies can be several meV off.", "Spins are opposed in all of the Mn1–Mn2 pairs at 2.82 Å and in all at 2.90 Å.", "This is the lowest state found from 60 collinear starts. The list's distances and energies, per Mn, are from rougher runs with fewer k-points, on the structure relaxed from parallel spins. With the two compared states relaxed and with the full k-points, this state lies 11.5 meV per Mn below parallel spins. The list leaves out further states, from +10.6 up."]}}